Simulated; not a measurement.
{"formula": "ZrCu2Zn9", "space_group": "P6/mmm", "property": "orbital make-up of the electronic states", "method": {"name": "r²SCAN, with Löwdin's projections of the states", "program": "our DFT code", "known_error": "In our tests on 61 crystals, our DFT code and VASP agreed within 0.05 eV on a centre and 1 point on a share nine times in ten, but another choice of orbitals often changes a share by 10 to 60% of itself, and typically moves a centre by 0.1 eV, or by 0.3 for an early metal's d and 0.7 for a metal's p."}, "notes": ["Our DFT code projects the states on free atoms' orbitals, made orthogonal by Löwdin's method, and our own script averages over energy, so counts and shares are approximate.", "A shell's centre is the mean energy of the middle 80% of its filled states, over all its element's atoms, and its marks are the means around their 10% and 90% points. Its count includes its share of the bonds, so a formally empty shell has one too.", "In our tests against measurement (in arXiv:1505.05245 and arXiv:2007.11150), r²SCAN put the d states of Zn and Cd 1.6 to 3.2 eV too high.", "Energies are from the Fermi level, and states are counted down to −12 eV, or −17 for Zr 4d and Zn 3d. A shell may have gaps between its marks, so its centre is a mean and needn't be a level. Weight in a distant band can pull a mark far out, and the centre too.", "Densities of states are of both spins, and are converged to about 5%, except beside narrow peaks and in dips. Those at the Fermi level are averaged over about 0.1 eV, so beside a steep edge they take in its tail."], "caution": "Some of these results are doubtful; see the notes after them.", "structure": {"cell": {"a": 8.386, "c": 2.824}, "sites": [["Zr", "1a", 0, 0, 0], ["Cu", "2c", "1/3", "2/3", 0], ["Zn", "3f", 0.5, 0, 0], ["Zn", "6m", 0.182, 0.364, 0.5]], "relaxed_in": "r²SCAN", "starting_structure": "a calculated one from the Alexandria database"}, "values": {"filled_shells": {"Zr 4d": {"electrons_per_atom": 3.7, "centre_eV": -1.97, "lower_mark_eV": -5.5, "upper_mark_eV": -0.4}, "Cu 3d": {"electrons_per_atom": 9.8, "centre_eV": -3.62, "lower_mark_eV": -4.7, "upper_mark_eV": -2.9}, "Zn 3d": {"electrons_per_atom": 10.0, "centre_eV": -7.82, "lower_mark_eV": -8.4, "upper_mark_eV": -7.3}}, "states_at_the_fermi_level_per_eV_per_atom": 0.26, "mean_states_per_eV_per_atom_in_ranges_from_the_fermi_level": {"−1.5 to 0 eV": 0.31, "−0.3 to 0 eV": 0.26, "0 to 0.3 eV": 0.23, "0 to 1.5 eV": 0.3}, "shares_at_the_fermi_level_percent": {"Zr 4d": 30, "Cu 3d": 3, "Zn 3d": 2, "the rest": 66}, "states_at_the_fermi_level_per_eV_per_atom_of_its_element": {"Zr 4d": 0.94, "Cu 3d": 0.043, "Zn 3d": 0.006}}, "ground_state": {"method": "r²SCAN", "program": "our DFT code", "energy_above_hull_meV_per_atom": 65, "magnetic_order": "none"}, "notes_on_the_results": {"notes": ["Within 1.5 eV of the Fermi level the density of states, per eV and atom and averaged over about 0.1 eV, is highest (0.45) at −1.25 eV. Within 1.5 eV of the Fermi level it is lowest (0.19) at +0.45 eV.", "The rest of the states lies in shells that aren't named, such as most elements' outer s, or in no orbital, as between the atoms. At the Fermi level it is so large that the named shells are a poor description. Most metals' empty p shells aren't projected on, so their neighbours' counts and shares take in part of that weight.", "The remaining notes are on the crystal's structure and ground state.", "Another structure of this formula, one from Alexandria in space group I4_1/amd, lies 53 meV per atom below the crystal."]}, "run_times": {"this_property": ["Our DFT code, r²SCAN single point with density of states (12 atoms, 325 k-points, 1,863-point k-mesh for the density of states): 27 s on 16 vCPUs (Intel Xeon)."]}}